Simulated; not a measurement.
{"formula": "GaCl3", "space_group": "C2/m", "property": "relaxed structure and ground state", "method": {"name": "LDA", "program": "dft", "in_general": "The crystal is relaxed with density functional theory in a plane-wave PAW code, using LDA, the local density approximation, with spin. DFT starts from a learned potential's guess (PET-MAD or PET-OMat) where that lies near the starting structure, and from the starting structure too where the guess goes far. A few collinear magnetic orders are tried wherever a moment survives, and the relaxation keeps the starting symmetry unless such an order lowers it. All this is at 0 K, for perfectly ordered crystals, without zero-point energy, spin–orbit coupling, a Hubbard U or long-range dispersion forces.", "caveats": ["Its PAW files were made for PBE, and in tests two programs' LDA formation energies typically differed by 0.01 eV per atom, and by 0.02 in oxides."]}, "structure": {"cell": {"a": 11.783, "b": 6.525, "c": 6.75, "beta": 125.87}, "sites": [["Ga", "4i", 0.1628, 0, 0.2336], ["Cl", "4g", 0, 0.2467, 0], ["Cl", "4i", 0.2021, 0, 0.5829], ["Cl", "4i", 0.3248, 0, 0.1899]], "relaxed_in": "LDA", "starting_structure": "a measured one from the Crystallography Open Database", "before_relaxation": {"space_group": "C2/m", "cell": {"a": 11.948, "b": 6.855, "c": 7.05, "beta": 125.69}, "sites": [["Ga", "4i", 0.1587, 0, 0.23], ["Cl", "4g", 0, 0.2369, 0], ["Cl", "4i", 0.1924, 0, 0.5591], ["Cl", "4i", 0.3213, 0, 0.1953]]}}, "values": {"volume_Å3_per_atom": 26.29, "density_g_per_cm3": 2.78, "formation_energy_eV_per_atom": -1.257, "band_gap_eV": 3.83, "least_direct_gap_eV": 3.83, "magnetic_order": "none"}, "measured": ["Measured at an unlisted temperature: a = 11.948 Å, b = 6.855 Å, c = 7.050 Å and β = 125.69° (Zeitschrift für Kristallographie 219, 88, 2004; COD 8103997). The relaxed volume is 10.3% smaller. In the measured cell, the relaxed fractional coordinates put every atom within 0.14 Å of its measured place."], "notes_on_the_results": {"notes": ["Relaxed GaCl₃: space group C2/m, 8 atoms in the primitive cell, 26.29 Å³ per atom, 2.78 g/cm³", "Neighbours: Ga has 4 Cl (1 at 2.10, 1 at 2.12 and 2 at 2.28 Å) [GaCl₄ tetrahedron, angles 90 to 122°]. Cl1 has 2 Ga at 2.28 Å (90° apart). Cl2 has 1 Ga at 2.12 Å. Cl3 has 1 Ga at 2.10 Å. The shortest Ga–Ga distance is 3.24 Å.", "The strongest bonds, judged by their lengths, form separate Ga₂Cl₆ groups, and the shortest contact between those is Cl–Cl at 3.31 Å.", "Formation energy: −1.257 eV per atom, from α-Ga (space group Cmce) and Cl₂ molecules.", "Magnetism: no moments survive from a start with parallel spins.", "Band gap (LDA): 3.83 eV, direct, at Γ."]}, "run_times": {"this_calculation": ["LDA single point (8 atoms, 48 k-points, spin-polarised): 5 s on 4 vCPUs (AMD EPYC).", "LDA relaxation (8 atoms, 48 k-points, 7 steps): 8 s on 4 vCPUs (AMD EPYC).", "LDA relaxation (8 atoms, 192 k-points, 2 steps): 10 s on 16 vCPUs (Intel Xeon).", "LDA single point with band energies, 4 runs (8 atoms, 48 k-points): from 3 s (bands at 10 k-points) to 9 s (bands at 90 k-points) on 4 vCPUs (AMD EPYC), summing to 20 s.", "Together these used 4.9 vCPU-minutes."]}}